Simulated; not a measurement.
{"formula": "In2GeF6", "space_group": "Fm-3m", "property": "effective masses", "method": {"name": "r²SCAN without spin–orbit coupling or phonons, as the bare bands' conductivity masses, averaged over each edge's carriers at 300 K", "program": "The DFT code and BoltzTraP2 26.3.1", "known_error": "We have no test on bands as narrow as its holes', whose masses depend strongly on the functional, and whose real carriers often hop as small polarons, while in our tests the electrons' masses of 12 semiconductors were 8% off HSE06's."}, "notes": ["The distance to the next band is the least at one k-point, among the states within 0.1 eV of the edge.", "The remaining notes are on the crystal's structure and ground state.", "The gap of a halide in r²SCAN is typically 25 to 35% too narrow, by our tests."], "caution": "The crystal's structure or ground state is in some doubt; see the notes after the results.", "structure": {"cell": {"a": 8.518}, "sites": [["In", "8c", 0.25, 0.25, 0.25], ["Ge", "4a", 0, 0, 0], ["F", "24e", 0.2122, 0, 0]], "relaxed_in": "r²SCAN", "starting_structure": "a calculated one from the Alexandria database"}, "values": {"electron_mass_mₑ": 0.55, "electron_density_of_states_mass_mₑ": 1.3, "effective_density_of_conduction_states_at_300_K_per_cm3": 3.9e+19, "conduction_bottom_at": "X", "distance_to_the_next_conduction_band_eV": 0.98, "hole_mass_mₑ": 3.0, "hole_density_of_states_mass_mₑ": 7.0, "effective_density_of_valence_states_at_300_K_per_cm3": 4.6e+20, "valence_top_at": "X", "distance_to_the_next_valence_band_eV": 0.0}, "ground_state": {"method": "r²SCAN", "program": "dft", "energy_above_hull_meV_per_atom": 171, "magnetic_order": "none"}, "notes_on_the_results": {"notes": ["The remaining notes are on the crystal's structure and ground state.", "Another structure of this formula, one built by analogy with a form of Tl₂GeF₆, in space group P-3m1, lies 8 meV per atom below the crystal."]}, "run_times": {"this_property": ["r²SCAN single point with band energies, 3 runs (9 atoms, 4×4×4 k-mesh): from 6 s (bands at 20 k-points) to 9 s (bands at 90 k-points) on 4 vCPUs (AMD EPYC), summing to 23 s.", "r²SCAN single point with band energies, 3 runs (9 atoms, 4×4×4 k-mesh): from 6 s (bands at 177 k-points) to 9 s (bands at 320 k-points) on 16 vCPUs (AMD EPYC), summing to 23 s.", "BoltzTraP2, band interpolation and Boltzmann transport (9 atoms, 3 bands, 362 irreducible k-points): 13 s on 4 vCPUs (AMD EPYC).", "Together these used 8.5 vCPU-minutes."]}}